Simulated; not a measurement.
{"formula": "RbNa2PuF6", "space_group": "R3", "property": "Bader charges", "method": {"name": "r²SCAN+U (U = 1 eV on Pu), with Bader's analysis of the density", "program": "our DFT code", "known_error": "In our tests on over 100 crystals, our DFT code's and VASP's mean charges of an element differed by 0.01 e in the median, and by about 0.3 e at most, in perchlorates, where our DFT code's match a calculation with all the electrons."}, "notes": ["A Bader charge is not an oxidation state: in a salt it's usually smaller, and in an alloy it also counts how the atoms share the space.", "Our own script averages the atoms' charges, and gives any maximum of the density on a bond between two like atoms of a non-metal or metalloid to those atoms.", "The values leave out spin–orbit coupling.", "The remaining notes are on the crystal's structure and ground state.", "With spin–orbit coupling a gap in r²SCAN+U is usually too narrow, so it needn't be nearer the real one than the gap without.", "r²SCAN+U can choose the wrong magnetic order, or give one to a crystal that really has none."], "caution": "The crystal's structure or ground state is in some doubt; see the notes after the results.", "structure": {"cell": {"a": 6.078, "c": 15.576}, "sites": [["Rb", "3a", 0, 0, 0], ["Na", "3a", 0, 0, 0.2265], ["Na", "3a", 0, 0, 0.7369], ["Pu", "3a", 0, 0, 0.524], ["F", "9b", 0.0261, 0.338, 0.8071], ["F", "9b", 0.1202, 0.7542, 0.2949]], "relaxed_in": "r²SCAN+U (U = 1 eV on Pu)", "starting_structure": "a calculated one from the Alexandria database"}, "values": {"mean_charges_e": {"Rb": 0.9, "Na": 0.9, "Pu": 2.28, "F": -0.83}, "mean_basin_volumes_Å3": {"Rb": 25.5, "Na": 8.1, "Pu": 20.7, "F": 17.3}}, "ground_state": {"method": "r²SCAN+U", "program": "our DFT code", "energy_above_hull_meV_per_atom": 69, "magnetic_order": "ferromagnetic", "kind_of_order_is_decided_in_this_method": false}, "notes_on_the_results": {"notes": ["The remaining notes are on the crystal's structure and ground state.", "The ground state's moments on plutonium are the spins alone, without the orbital moments that spin–orbit coupling brings. The real moments on plutonium, and their order, may be quite different, or they may vanish.", "The magnetic order is undecided, since the lowest states are too close to rank with confidence.", "An order of the f orbitals strains the crystal by up to 0.6% and shifts atoms by up to 0.06 Å, which is averaged out in the structure that is given."]}, "run_times": {"this_property": ["Our DFT code, r²SCAN+U single point with Bader charges (10 atoms, 6×6×6 k-mesh, spin-polarised): 88 s on 16 vCPUs (Intel Xeon)."]}}